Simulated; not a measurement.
{"material": "amorphous SiO₂/largely crystalline HfO₂ with an oxide layer of 75% B and 25% Hg", "family": "dipole layers between amorphous silica and largely crystalline hafnia", "design": {"dopant": "Hg", "codopant": "B", "share": 75}, "added_cations_1e14_per_cm2": {"B": 5.44, "Hg": 1.81}, "method": "Learned potentials made this structure. NEP89 quenched the two films, and PET-MAD relaxed them, and then, with every mass set to 25 u, melted the middle of the stack at 5000 K, held it at 3200 K for 4.5 ps, cooled it to 1400 K in 9 ps and then to 100 K, and relaxed it. r²SCAN at 500 eV (PAW, Γ point, dipole correction) then relaxed it for up to 12 steps, towards 0.12 eV/Å. Atoms tagged 0 stayed where the potentials put them, and those tagged 2 moved as one body. The undoped stacks' and crystalline oxides' values were calculated beforehand in the DFT code, with the same PAW files. A threshold shift is the vacuum step of a blank, which is the same stack with a layer of HfO₂, less this stack's.", "check_against_measurements": "This method missed its check: for six elements, differences between mean shifts were 0.32 V off, where 0.25 was allowed and predicting no change gives 0.44. That supports a large change's direction, and not its size. The other quantities are unchecked. No measured shift was compared for B. No measured shift was compared for Hg.", "limits": "There is no silicon channel, gate metal or fixed charge, and the layer was put at the interface by hand. The potentials have no explicit long-range electrostatics. PET-MAD's energies favour large dipoles more than r²SCAN's do, so it probably exaggerates differences between layers. The slab's free faces can set its gap. The melt's height is fixed by an assumed volume for each oxide, which the added thickness mostly repeats.", "note": "This is one small glass. Its step scatters from glass to glass by 0.6 to 1.2 V, depending on the layer, so only the mean of many is a prediction. A state's shares are as the DFT code divides it among the atoms, and another division would give other shares.", "zero_of_the_shifts": "The blank only adds HfO₂ to HfO₂, which should shift nothing, yet its vacuum step lies 0.26 ± 0.05 V from that of the stack with no layer, for an unknown cause. So the zero of these shifts is unsure by about that much, and those from the blank were mostly more negative than the measured ones.", "threshold_shift_of_all_cells_V": {"mean": -0.563, "standard_error": 0.1, "cells": 96, "mean_from_the_stack_with_no_layer": -0.303}, "left_out_of_the_mean_because": "the gap was under 0.2 eV", "r2SCAN": {"vacuum_step_hafnia_less_silica_eV": -1.609, "slab_gap_eV": 0.043, "highest_filled_state_shares": {"Si": 0.0, "O": 0.96, "Hf": 0.04, "Hg": 0.0, "B": 0.0}, "lowest_empty_state_shares": {"Si": 0.01, "O": 0.93, "Hf": 0.03, "Hg": 0.03, "B": 0.0}, "threshold_shift_V": 0.003, "largest_force_left_eV_per_angstrom": 0.088, "dopants": {"B": {"effective_coordination_number": 2.98, "oxygen_bond_angstrom": 1.37, "share_of_its_oxygens_on_Si": 0.25, "share_of_its_oxygens_on_Hf": 0.69}, "Hg": {"effective_coordination_number": 1.26, "oxygen_bond_angstrom": 2.175, "share_of_its_oxygens_on_Si": 1.0, "share_of_its_oxygens_on_Hf": 0.67}}, "Si_O_Si_bridges": 40, "oxygens_on_one_Si": 16, "O_O_bonds": 0}, "structure_from_the_learned_potentials": {"cell_angstrom": [10.5, 10.5, 29.0], "elements": "Si Si O O Si O O Si O Si Si Si O O O O Si Si O O O O Si O O O O O Si O Si O O O O O Si O Si O Si O O O O O O O O O Si O Si Si Si Si O Si O O O O O Si Si O O O O O O Si O Hf O Hf O O O O O O O O O Hf O Hf Hf O O O O O O Hf Hf O Hf Hf O O O O O O Hf Hf O Hf Hf Hf O O Hf O Hf O O Hf O Hf O O Hf Hf O Hf O O O O O O Hf O O O O Hf O Hf O O Hg B O B O B O O Hg O O B O O B O B O O", "tags": "0110000100011010001011010101101001010110101110000001011100011110110101012221211111212112122112121111211222211121222122222222121122211122112211111111111111111111111", "positions_angstrom": [[4.136, 7.156, 6.371], [8.048, 0.391, 13.207], [7.435, 2.89, 11.003], [8.192, 3.64, 8.689], [0.783, 10.255, 6.023], [3.46, 0.611, 9.055], [5.888, 6.121, 8.589], [5.058, 6.266, 11.612], [10.328, 5.417, 7.968], [1.398, 2.364, 6.516], [1.23, 7.497, 5.942], [10.298, 0.44, 15.048], [1.62, 9.847, 12.054], [1.045, 3.868, 6.092], [3.759, 2.56, 10.655], [9.166, 0.664, 8.888], [3.33, 0.616, 7.447], [4.938, 7.411, 8.986], [6.659, 6.344, 11.659], [4.761, 0.127, 6.908], [9.284, 7.798, 15.505], [0.465, 9.416, 14.829], [5.347, 4.935, 7.567], [6.758, 1.449, 13.043], [4.253, 4.158, 8.476], [6.56, 7.174, 14.353], [7.31, 9.97, 7.124], [2.142, 4.511, 10.084], [9.915, 7.922, 10.576], [4.71, 5.647, 6.252], [8.601, 3.654, 10.227], [0.608, 2.029, 7.897], [0.932, 1.259, 5.387], [1.046, 0.856, 10.272], [3.703, 7.352, 7.93], [4.652, 4.838, 11.018], [5.804, 9.42, 7.192], [5.814, 0.975, 10.345], [8.196, 6.114, 12.055], [8.168, 1.87, 6.742], [10.452, 1.574, 9.312], [9.794, 10.191, 6.619], [9.008, 2.851, 17.862], [8.13, 0.266, 11.545], [4.39, 6.463, 13.067], [0.265, 6.257, 5.498], [1.03, 7.616, 7.571], [5.348, 8.243, 6.124], [2.071, 10.156, 7.041], [5.714, 8.797, 8.696], [7.937, 3.423, 7.116], [10.001, 2.826, 10.244], [8.584, 0.428, 7.366], [4.195, 1.047, 10.414], [3.669, 4.044, 10.013], [5.104, 6.563, 14.546], [6.418, 3.913, 6.939], [10.377, 4.962, 6.405], [2.784, 7.264, 5.514], [4.515, 7.378, 10.538], [10.313, 9.448, 10.686], [8.837, 5.072, 10.937], [2.93, 4.598, 17.653], [0.256, 6.779, 8.736], [6.951, 1.41, 11.404], [9.015, 7.503, 11.813], [2.973, 2.084, 6.818], [9.338, 7.585, 9.083], [0.846, 8.879, 5.172], [8.511, 5.637, 13.53], [8.918, 4.305, 6.161], [8.069, 3.805, 16.985], [3.535, 0.284, 23.764], [10.154, 7.282, 22.301], [6.021, 2.033, 22.001], [7.633, 9.605, 16.144], [6.018, 5.532, 22.008], [2.875, 9.992, 16.649], [2.224, 0.238, 19.552], [7.73, 5.38, 17.347], [8.772, 4.189, 15.545], [5.405, 5.127, 15.256], [0.769, 9.031, 22.008], [1.914, 3.885, 20.092], [0.767, 5.533, 22.014], [4.855, 3.938, 16.722], [1.056, 1.414, 15.274], [2.242, 2.033, 23.393], [8.957, 8.909, 19.57], [8.783, 3.781, 23.769], [8.744, 2.038, 21.805], [4.13, 7.386, 15.526], [0.639, 4.606, 18.277], [3.497, 2.04, 21.809], [6.607, 3.077, 16.886], [10.154, 3.782, 22.298], [5.889, 0.53, 18.374], [6.09, 0.229, 16.432], [3.143, 1.995, 19.727], [8.833, 1.958, 19.61], [6.019, 9.032, 22.005], [5.068, 5.542, 18.21], [7.733, 9.964, 18.348], [3.495, 9.03, 21.812], [3.532, 3.782, 23.767], [8.741, 5.531, 21.812], [2.24, 5.531, 23.397], [3.402, 9.13, 19.682], [9.268, 0.276, 16.247], [2.658, 8.635, 15.285], [2.24, 9.031, 23.396], [2.689, 1.452, 16.432], [8.783, 0.285, 23.759], [8.782, 7.282, 23.771], [7.49, 9.031, 23.393], [4.658, 0.384, 20.187], [10.158, 0.283, 22.292], [6.342, 3.781, 23.818], [3.492, 5.531, 21.811], [7.491, 2.033, 23.389], [3.532, 7.281, 23.766], [4.907, 0.283, 22.294], [6.344, 0.284, 23.819], [1.092, 3.781, 23.825], [3.569, 5.412, 19.622], [7.489, 5.531, 23.396], [4.996, 9.042, 18.437], [6.11, 7.263, 18.463], [1.094, 0.283, 23.819], [1.092, 7.284, 23.828], [6.341, 7.283, 23.821], [10.02, 3.653, 20.183], [9.757, 0.264, 20.152], [7.51, 7.545, 19.726], [4.904, 3.782, 22.293], [8.744, 9.028, 21.81], [4.482, 3.746, 20.168], [0.024, 8.517, 18.275], [0.77, 2.034, 22.005], [4.904, 7.28, 22.295], [3.748, 2.787, 15.546], [7.962, 6.268, 15.455], [10.349, 7.36, 20.209], [4.247, 1.872, 18.014], [10.276, 3.891, 14.022], [0.069, 8.108, 15.238], [1.136, 7.292, 15.341], [2.914, 10.033, 12.47], [6.949, 1.796, 19.484], [1.765, 3.929, 17.828], [3.252, 9.568, 13.676], [3.825, 0.129, 11.666], [1.239, 4.174, 11.935], [2.077, 7.54, 19.242], [9.505, 0.988, 13.703], [0.856, 10.226, 11.012], [1.736, 2.538, 17.863], [7.04, 7.768, 16.783], [0.697, 7.762, 19.182], [4.559, 7.191, 20.153], [0.637, 4.083, 19.555], [7.69, 9.678, 14.139], [0.778, 6.957, 10.276]]}, "structure_after_r2SCAN": {"cell_angstrom": [10.5, 10.5, 29.0], "elements": "Si Si O O Si O O Si O Si Si Si O O O O Si Si O O O O Si O O O O O Si O Si O O O O O Si O Si O Si O O O O O O O O O Si O Si Si Si Si O Si O O O O O Si Si O O O O O O Si O Hf O Hf O O O O O O O O O Hf O Hf Hf O O O O O O Hf Hf O Hf Hf O O O O O O Hf Hf O Hf Hf Hf O O Hf O Hf O O Hf O Hf O O Hf Hf O Hf O O O O O O Hf O O O O Hf O Hf O O Hg B O B O B O O Hg O O B O O B O B O O", "tags": "0110000100011010001011010101101001010110101110000001011100011110110101012221211111212112122112121111211222211121222122222222121122211122112211111111111111111111111", "positions_angstrom": [[4.136, 7.156, 6.371], [8.023, 0.342, 13.211], [7.453, 2.875, 11.024], [8.192, 3.64, 8.689], [0.783, 10.255, 6.023], [3.46, 0.611, 9.055], [5.888, 6.121, 8.589], [5.168, 6.212, 11.568], [10.328, 5.417, 7.968], [1.398, 2.364, 6.516], [1.23, 7.497, 5.942], [10.176, 0.202, 15.159], [1.519, 9.947, 12.176], [1.045, 3.868, 6.092], [3.704, 2.555, 10.671], [9.166, 0.664, 8.888], [3.33, 0.616, 7.447], [4.938, 7.411, 8.986], [6.748, 6.476, 11.631], [4.761, 0.127, 6.908], [9.134, 7.516, 15.552], [0.316, 9.176, 14.876], [5.347, 4.935, 7.567], [6.767, 1.439, 13.091], [4.253, 4.158, 8.476], [6.497, 7.266, 14.603], [7.31, 9.97, 7.124], [2.278, 4.646, 10.198], [9.976, 7.865, 10.638], [4.71, 5.647, 6.252], [8.611, 3.625, 10.219], [0.608, 2.029, 7.897], [0.932, 1.259, 5.387], [1.021, 0.821, 10.273], [3.703, 7.352, 7.93], [4.865, 4.756, 10.983], [5.804, 9.42, 7.192], [5.768, 0.983, 10.429], [8.234, 6.067, 12.067], [8.168, 1.87, 6.742], [10.455, 1.56, 9.3], [9.794, 10.191, 6.619], [8.983, 2.493, 17.903], [8.13, 0.281, 11.558], [4.554, 6.302, 13.07], [0.265, 6.257, 5.498], [1.03, 7.616, 7.571], [5.348, 8.243, 6.124], [2.071, 10.156, 7.041], [5.714, 8.797, 8.696], [7.937, 3.423, 7.116], [10.018, 2.817, 10.238], [8.584, 0.428, 7.366], [4.143, 1.035, 10.445], [3.749, 4.045, 10.036], [5.086, 6.441, 14.594], [6.418, 3.913, 6.939], [10.377, 4.962, 6.405], [2.784, 7.264, 5.514], [4.524, 7.314, 10.549], [10.29, 9.41, 10.751], [8.854, 5.029, 10.962], [2.948, 4.288, 17.738], [0.256, 6.779, 8.736], [6.939, 1.414, 11.443], [9.196, 7.37, 11.945], [2.973, 2.084, 6.818], [9.332, 7.536, 9.169], [0.846, 8.879, 5.172], [8.304, 5.491, 13.561], [8.918, 4.305, 6.161], [8.078, 3.449, 17.003], [3.487, -0.064, 23.841], [10.107, 6.934, 22.377], [5.973, 1.685, 22.077], [7.484, 9.182, 15.965], [5.971, 5.184, 22.084], [2.805, 9.707, 16.604], [2.157, -0.096, 19.656], [7.797, 5.025, 17.413], [8.693, 3.852, 15.521], [5.614, 5.044, 15.311], [0.722, 8.683, 22.085], [1.901, 3.557, 20.169], [0.72, 5.185, 22.09], [4.869, 3.76, 16.716], [0.946, 1.136, 15.482], [2.194, 1.685, 23.469], [8.928, 8.538, 19.635], [8.736, 3.433, 23.846], [8.696, 1.69, 21.882], [3.933, 7.082, 15.49], [0.644, 4.272, 18.343], [3.449, 1.692, 21.885], [6.567, 2.81, 16.913], [10.107, 3.434, 22.374], [5.78, 0.089, 18.37], [6.003, -0.148, 16.424], [3.13, 1.638, 19.792], [8.834, 1.647, 19.695], [5.972, 8.684, 22.082], [5.085, 5.244, 18.275], [7.564, 9.275, 18.294], [3.448, 8.682, 21.888], [3.485, 3.434, 23.844], [8.694, 5.183, 21.889], [2.193, 5.183, 23.474], [3.301, 8.799, 19.792], [9.04, -0.065, 16.261], [2.507, 8.415, 15.205], [2.193, 8.683, 23.472], [2.696, 1.184, 16.466], [8.736, -0.063, 23.836], [8.734, 6.934, 23.847], [7.442, 8.683, 23.47], [4.609, 0.024, 20.248], [10.11, -0.065, 22.369], [6.294, 3.433, 23.895], [3.444, 5.183, 21.887], [7.444, 1.685, 23.466], [3.484, 6.933, 23.842], [4.86, -0.065, 22.371], [6.297, -0.064, 23.895], [1.044, 3.433, 23.901], [3.568, 5.051, 19.704], [7.442, 5.183, 23.472], [4.849, 8.682, 18.48], [6.035, 6.982, 18.626], [1.047, -0.065, 23.895], [1.044, 6.936, 23.905], [6.294, 6.935, 23.898], [10.011, 3.341, 20.255], [9.669, -0.089, 20.165], [7.498, 7.134, 19.855], [4.856, 3.434, 22.37], [8.696, 8.68, 21.887], [4.476, 3.39, 20.228], [-0.008, 8.152, 18.359], [0.722, 1.686, 22.082], [4.857, 6.932, 22.371], [3.725, 2.606, 15.611], [7.848, 5.894, 15.531], [10.285, 6.988, 20.286], [4.218, 1.458, 18.054], [10.198, 3.672, 13.946], [-0.078, 7.846, 15.247], [0.991, 7.03, 15.268], [2.844, 9.998, 12.502], [7.006, 1.202, 19.456], [1.784, 3.608, 17.914], [3.2, 9.412, 13.669], [3.748, 0.095, 11.685], [1.231, 4.166, 11.919], [2.026, 7.18, 19.359], [9.46, 0.865, 13.824], [0.799, 10.237, 11.066], [1.769, 2.22, 17.948], [6.854, 7.374, 16.821], [0.655, 7.388, 19.273], [4.546, 6.852, 20.235], [0.632, 3.765, 19.624], [7.628, 9.545, 14.017], [0.843, 6.961, 10.259]]}, "run_times": ["melt and quench of 2 cells with the learned potential PET-MAD, 64 runs (163 atoms): 2,008 to 6,392 s each on 4 vCPUs (AMD EPYC, Intel Xeon).", "r²SCAN relaxation, 120 runs (163 atoms): 135 to 1,587 s each on 16 vCPUs (AMD EPYC, Intel Xeon).", "HSE06 single point, 3 runs (163 atoms): 745 to 1,022 s each on 16 vCPUs (Intel Xeon)."]}